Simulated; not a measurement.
{"material": "amorphous Ga₅Se₈₁S₁₄", "family": "selector and phase-change alloys", "design": {"base": "Se", "second": "Ga", "second_percent": 5, "third": "S", "third_percent": 14, "fourth": null, "fourth_percent": 0}, "nominal_atomic_percent": {"Ga": 5.0, "S": 14.0, "Se": 81.0}, "method": "One cell of this glass, which learned potentials quenched from the melt and DFT then relaxed. One cell's values scatter about the glass's. The melts were cooled under a load, which was chosen to bring six trial glasses near their measured densities. So fast a quench leaves more disorder than a real glass has, and the composition may really crystallise or unmix. VASP then calculated the cells in r²SCAN+rVV10 at one k-point, without spin. A cell counts as relaxed if no force is over 0.15 eV/Å. A learned potential proposes how the ions follow a strain or a field, and directions in which it slides are pinned. That can leave one cell's modulus a fifth too high. The moduli are Voigt's averages, an upper bound. Neighbours are counted within 0.4 Å of the sum of their covalent radii but not across four-membered rings, and their means are over the atoms. The mean bond length averages each kind of bond's median. The formation energy is from the elements' crystals and molecules, whose runs had their own cutoff and k-meshes, with no correction. The electrons' responses are plain r²SCAN's. The spectrum is of independent electrons on a finer mesh, with the empty bands raised by HSE06's shift. Tauc's line is fitted where α is 100,000 to 400,000 per cm. The index is at 1550 nm, from that spectrum alone. The index leaves out the defects' absorption, below the Tauc gap or under 0.25 eV in r²SCAN. A nearly gapless cell's index can be a fifth from the others'.", "check_against_measurements": {"summary": "Against measurements on chalcogenide films and glasses, this method's mean error, and its root-mean-square error in a change, were: density 3% low and 4% (32 cases, and 1 with no value); Young's modulus 14% low and 20% (32 cases); index 7% high and 11% (18 cases); dielectric constant κ 4% high and 24% (8 cases, and 2 with no value); Tauc gap 22% low and 29% (27 cases). Over amorphous materials of all sorts, they were 1% high and 2% for 50 bond lengths, and 1% high and 13% for 53 coordination numbers. Between like materials the Tauc gap did no better than predicting no change. There were too few cases to judge dielectric constant κ. No formation energy or thermal conductivity was compared.", "properties": {"density": {"bar": "met", "least_change_taken_as_resolved": "10%"}, "Young's modulus": {"bar": "missed, with an error in a change of 20%, against a bar of 13% and 44% for predicting no change", "least_change_taken_as_resolved": "22%"}, "refractive index": {"bar": "missed, with an error in a change of 11%, against a bar of 3.5% and 22% for predicting no change", "least_change_taken_as_resolved": "13%"}, "mean bond length": {"bar": "missed, with an error in a change of 2.7% among films, against a bar of 2% and 22% for predicting no change", "least_change_taken_as_resolved": "4%"}, "mean coordination number": {"bar": "missed, with an error in a change of 13% (15% among films), against a bar of 10% and 69% for predicting no change", "least_change_taken_as_resolved": "17%"}}, "failed": {"Tauc gap, between like materials": "an error in a change of 29%, against a bar of 9% and 24% for predicting no change"}}, "atoms_in_the_cell": {"Ga": 4, "S": 14, "Se": 80}, "density_g_per_cm3": 4.024, "youngs_modulus_gpa": 12.785, "mean_coordination": 2.082, "mean_bond_length_angstrom": 2.328, "formation_energy_ev_per_atom": 0.038, "bulk_modulus_gpa": 11.757, "shear_modulus_gpa": 4.847, "failures": [], "structure_from_the_learned_potential": {"cubic_cell_side_angstrom": 14.345, "positions_angstrom": {"Ga": [[12.238, 7.008, 13.114], [10.005, 0.809, 6.981], [7.145, 2.697, 5.993], [5.108, 8.32, 5.521]], "S": [[5.673, 9.608, 9.978], [0.107, 0.091, 7.421], [6.447, 5.492, 2.67], [2.332, 9.122, 9.139], [4.775, 1.291, 1.556], [4.176, 10.244, 6.279], [11.703, 2.079, 6.05], [4.233, 2.477, 3.076], [6.743, 7.338, 6.795], [0.419, 4.02, 6.496], [7.768, 8.043, 12.224], [8.583, 3.604, 4.496], [12.416, 13.307, 1.039], [11.058, 6.819, 6.718]], "Se": [[11.607, 3.89, 8.675], [0.067, 6.524, 14.034], [6.42, 12.384, 2.415], [3.558, 12.516, 11.469], [2.882, 4.421, 10.707], [2.049, 11.221, 8.521], [8.244, 8.969, 6.501], [0.451, 5.542, 8.18], [6.164, 8.831, 3.417], [13.435, 4.89, 5.02], [11.12, 4.816, 10.752], [9.944, 10.812, 4.141], [5.19, 3.996, 6.507], [12.304, 13.635, 13.202], [1.024, 1.596, 8.716], [0.295, 11.916, 9.905], [10.564, 1.856, 1.906], [13.503, 0.907, 5.567], [6.365, 9.255, 13.303], [6.961, 7.911, 10.035], [6.479, 6.175, 0.617], [13.14, 10.104, 12.159], [9.306, 13.075, 10.05], [12.26, 11.819, 7.026], [4.208, 9.269, 2.182], [8.316, 11.371, 8.838], [10.187, 6.827, 3.183], [3.261, 7.151, 1.933], [4.884, 5.405, 11.262], [2.167, 12.235, 4.006], [12.153, 6.947, 10.714], [8.114, 11.571, 1.042], [9.439, 7.048, 0.981], [10.107, 0.153, 13.006], [4.144, 6.186, 14.329], [14.265, 11.361, 3.779], [10.928, 12.946, 4.373], [3.387, 6.635, 5.681], [0.858, 9.195, 12.828], [0.936, 1.389, 13.205], [10.388, 2.289, 13.956], [7.941, 3.436, 12.0], [11.087, 13.929, 8.758], [4.382, 0.407, 6.636], [13.62, 10.284, 5.685], [10.617, 5.478, 14.043], [11.552, 9.249, 13.649], [7.542, 3.521, 2.577], [3.966, 0.411, 10.874], [2.695, 5.7, 8.61], [13.796, 4.46, 0.774], [3.684, 12.471, 13.804], [12.824, 10.708, 9.001], [11.236, 10.118, 2.303], [2.383, 1.643, 4.228], [6.319, 0.355, 10.737], [2.546, 2.924, 13.827], [6.643, 4.135, 10.243], [6.777, 0.358, 1.966], [13.422, 1.508, 10.187], [1.476, 7.807, 4.915], [8.39, 2.248, 7.943], [1.41, 12.387, 0.092], [13.834, 2.86, 11.979], [8.922, 13.788, 5.32], [12.741, 0.947, 1.952], [7.234, 11.476, 13.226], [0.493, 6.174, 3.579], [1.542, 3.792, 1.464], [6.141, 0.636, 5.122], [1.753, 14.249, 2.847], [1.098, 10.128, 0.619], [6.998, 1.315, 12.718], [3.667, 9.091, 10.881], [10.009, 4.92, 7.274], [9.986, 8.328, 7.906], [12.159, 8.102, 3.023], [4.453, 2.356, 7.986], [6.347, 12.569, 8.042], [5.871, 11.637, 5.971]]}}, "structure_relaxed_by_dft": {"cubic_cell_side_angstrom": 14.273, "positions_angstrom": {"Ga": [[12.111, 6.971, 12.954], [9.971, 0.735, 6.941], [7.218, 2.726, 6.078], [5.038, 8.264, 5.396]], "S": [[5.507, 9.548, 9.949], [0.001, 14.216, 7.327], [6.407, 5.376, 2.696], [2.209, 9.003, 9.023], [4.819, 1.302, 1.618], [4.115, 10.2, 6.246], [11.605, 1.928, 5.841], [4.298, 2.492, 3.146], [6.757, 7.41, 6.686], [0.377, 3.886, 6.489], [7.5, 7.871, 12.176], [8.625, 3.541, 4.467], [12.623, 13.439, 1.437], [11.164, 6.802, 6.63]], "Se": [[11.539, 3.874, 8.685], [0.037, 6.619, 13.867], [6.439, 12.281, 2.379], [3.382, 12.485, 11.49], [2.808, 4.412, 10.766], [2.022, 11.15, 8.545], [8.343, 8.853, 6.095], [0.346, 5.308, 8.255], [6.036, 8.874, 3.284], [13.329, 4.804, 5.023], [10.82, 4.954, 10.627], [10.565, 10.992, 4.154], [5.42, 4.223, 6.649], [12.397, 13.518, 13.507], [0.884, 1.447, 8.661], [0.117, 11.815, 9.76], [10.694, 2.109, 1.992], [13.421, 0.742, 5.431], [6.094, 9.133, 13.175], [6.878, 7.919, 9.875], [6.473, 6.144, 0.677], [12.698, 10.188, 12.02], [9.256, 12.999, 9.979], [12.266, 11.529, 6.713], [4.034, 9.22, 2.083], [8.082, 11.282, 8.978], [10.548, 6.862, 3.157], [3.181, 7.057, 1.853], [4.878, 5.327, 11.237], [2.551, 12.238, 4.202], [12.086, 6.964, 10.547], [8.031, 11.511, 0.859], [9.503, 6.952, 1.087], [10.176, 0.002, 13.254], [4.18, 6.122, 14.211], [0.494, 11.099, 3.804], [10.272, 13.283, 3.775], [3.416, 6.479, 5.559], [0.556, 9.34, 12.577], [0.967, 1.333, 13.301], [10.414, 2.257, 13.924], [7.866, 3.331, 12.095], [11.059, 13.632, 8.595], [4.11, 0.724, 6.615], [14.046, 10.176, 5.796], [10.502, 5.418, 13.87], [11.188, 9.175, 13.498], [7.56, 3.435, 2.565], [3.858, 0.453, 10.964], [2.596, 5.695, 8.686], [13.749, 4.59, 0.781], [3.689, 12.284, 13.819], [12.705, 10.475, 8.8], [11.206, 10.218, 1.906], [2.313, 1.785, 4.145], [6.195, 0.331, 10.669], [2.594, 2.903, 13.83], [6.641, 4.01, 10.283], [6.786, 0.357, 2.204], [13.276, 1.448, 10.228], [1.459, 7.697, 5.038], [8.38, 2.118, 8.015], [1.457, 12.278, 0.32], [13.846, 2.78, 11.985], [8.634, 13.57, 5.424], [12.903, 1.262, 2.088], [7.011, 11.344, 13.039], [0.414, 6.167, 3.602], [1.58, 3.908, 1.475], [5.937, 0.709, 5.221], [1.883, 14.162, 2.916], [0.914, 9.999, 0.531], [7.016, 1.097, 12.687], [3.52, 8.909, 10.795], [10.101, 4.917, 7.128], [10.006, 8.371, 7.666], [12.355, 8.392, 2.808], [4.229, 2.684, 7.924], [6.352, 12.546, 7.845], [5.883, 11.459, 5.829]]}}, "run_times": ["melt and quench on a learned NEP in LAMMPS, and an anneal on PET-MAD-S 1.6, 6 runs (97 to 102 atoms): 1,039 to 1,304 s each on 4 vCPUs (AMD EPYC).", "r²SCAN+rVV10 relaxation in VASP, 6 runs (97 to 102 atoms): 1,195 to 3,204 s each on 16 vCPUs (AMD EPYC, Intel Xeon).", "r²SCAN response to a field in VASP (97 atoms): 1,667 s on 16 vCPUs (Intel Xeon).", "r²SCAN+rVV10 force constants in VASP (97 atoms): 820 s on 16 vCPUs (Intel Xeon).", "r²SCAN+rVV10 elastic constants in VASP, 5 runs (97 to 102 atoms): 1,092 to 1,786 s each on 16 vCPUs (AMD EPYC).", "HSE06 levels in VASP, 4 runs (97 to 102 atoms): 158 to 357 s each on 16 vCPUs (AMD EPYC, Intel Xeon).", "r²SCAN optical spectrum in VASP, 4 runs (97 to 102 atoms): 649 to 1,224 s each on 16 vCPUs (AMD EPYC, Intel Xeon).", "r²SCAN response to a field in VASP, with no result, 3 runs: 119 to 162 s each on 16 vCPUs (AMD EPYC).", "r²SCAN+rVV10 elastic constants in VASP, with no result: 556 s on 16 vCPUs (AMD EPYC)."]}